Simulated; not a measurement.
{"formula": "CuAl5S8", "space_group": "F-43m", "property": "lattice thermal conductivity", "of": {"temperature_K": 300}, "method": {"name": "the phonons' Boltzmann equation with three-phonon, four-phonon and isotope scattering, and wave-like tunnelling between branches, on forces from r²SCAN", "program": "The DFT code, phono3py 4.13 and FourPhonon 1.3, with our own scripts for the force constants", "known_error": "In our test of r²SCAN near 300 K on 44 crystals that are bonded in three dimensions, it lay typically 13% above single crystals' measured values and 50% above polycrystals', and one in ten was off by a factor of 2."}, "notes": ["The crystal is taken as perfectly ordered, and any mixing of its elements on one kind of site, as in a solid solution, would usually lower the conductivity, and greatly if their masses differ widely.", "The conductivity is a mean over directions, for the perfect lattice as it is at 0 K, whether or not that survives to this temperature.", "The force constants were fitted to the forces in 56 randomly displaced supercells, with Born charges found by perturbation theory with r²SCAN.", "The strongest bonds set the cubic forces' share, which says little of a loosely held atom.", "The carriers' medians are weighted by the heat that each mode carries, and that of the free path needn't be the product of the other two. These medians follow whichever modes still carry the heat, so more scattering can raise them.", "Branches are counted from the lowest at each wavevector.", "The phonons' mesh has 729 wavevectors, and a listed mode's share of the heat is that of all its equivalent wavevectors together. The modes nearest Γ also stand for the longer waves that the mesh misses, so their shares, and those of the lowest frequencies, depend on the mesh.", "Tunnelling between branches is in the conductivity, and is left out of the shares of the heat and of the medians.", "The grains' walls are taken to scatter every phonon.", "An element's sites are numbered in the order in which the structure lists them.", "Wavevectors q are in the reciprocal axes of the conventional cell.", "The remaining notes are on the crystal's structure and ground state.", "r²SCAN puts Cu's and Ag's filled d levels too high, so such a compound's gap is typically 0.6 to 1.1 eV too narrow, and can close."], "structure": {"cell": {"a": 9.956}, "sites": [["Cu", "4a", 0, 0, 0], ["Al", "4c", 0.25, 0.25, 0.25], ["Al", "16e", 0.6317, 0.6317, 0.6317], ["S", "16e", 0.3832, 0.3832, 0.3832], ["S", "16e", 0.8683, 0.8683, 0.8683]], "relaxed_in": "r²SCAN", "starting_structure": "a calculated one from the Materials Project"}, "values": {"conductivity_W_per_m_K": 7.9, "isotopically_pure_conductivity_W_per_m_K": 8.0, "conductivity_in_100_nm_grains_W_per_m_K": 4.2, "frequency_below_which_heat_is_carried_in_100_nm_grains_cm-1": {"50%": 81, "90%": 227}, "percent_of_heat_by_the_lowest_three_branches_in_100_nm_grains": 65, "lattice_thermal_diffusivity_mm2_per_s": 3.9, "isochoric_heat_capacity_MJ_per_m3_K": 2.01, "heat_carriers": {"median_free_path_nm": 93, "median_speed_km_per_s": 3.9, "median_lifetime_ps": 22, "percent_of_heat_capacity_that_carries_half_the_heat": 0.43}, "frequency_below_which_heat_is_carried_cm-1": {"50%": 52, "90%": 194}, "percent_of_heat_by_frequency_cm-1": {"0 to 25": 10, "25 to 50": 27, "50 to 75": 30, "75 to 100": 14, "100 to 125": 2, "125 to 150": 3, "150 to 175": 3, "175 to 200": 4, "200 to 225": 3, "225 to 250": 2, "over 250": 4}, "percent_of_heat_by_branch": {"1": 25, "2": 35, "3": 21, "4": 0, "5": 2, "6": 1, "7 to 42": 16}, "modes_that_carry_the_most_heat": [{"branch": 3, "at": "q = (1/9, 1/9, 1/9)", "equivalent_wavevectors": 8, "frequency_cm-1": 51, "speed_km_per_s": 7.7, "lifetime_ps": 44, "percent_of_heat": 11.3}, {"branch": 2, "at": "q = (2/9, 2/9, 0)", "equivalent_wavevectors": 12, "frequency_cm-1": 50, "speed_km_per_s": 4.5, "lifetime_ps": 57, "percent_of_heat": 6.0}, {"branch": 1, "at": "q = (2/9, 0, 0)", "equivalent_wavevectors": 6, "frequency_cm-1": 35, "speed_km_per_s": 4.5, "lifetime_ps": 92, "percent_of_heat": 5.9}, {"branch": 2, "at": "q = (2/9, 0, 0)", "equivalent_wavevectors": 6, "frequency_cm-1": 35, "speed_km_per_s": 4.5, "lifetime_ps": 92, "percent_of_heat": 5.9}, {"branch": 2, "at": "q = (1/3, 1/9, 1/9)", "equivalent_wavevectors": 24, "frequency_cm-1": 53, "speed_km_per_s": 3.9, "lifetime_ps": 35, "percent_of_heat": 5.1}, {"branch": 1, "at": "q = (1/9, 1/9, 1/9)", "equivalent_wavevectors": 8, "frequency_cm-1": 24, "speed_km_per_s": 3.6, "lifetime_ps": 82, "percent_of_heat": 4.8}, {"branch": 2, "at": "q = (1/9, 1/9, 1/9)", "equivalent_wavevectors": 8, "frequency_cm-1": 24, "speed_km_per_s": 3.6, "lifetime_ps": 82, "percent_of_heat": 4.8}, {"branch": 1, "at": "q = (1/3, 1/9, 1/9)", "equivalent_wavevectors": 24, "frequency_cm-1": 48, "speed_km_per_s": 4.2, "lifetime_ps": 23, "percent_of_heat": 3.8}], "heat_capacity_weighted_anharmonic_linewidth_percent_of_frequency": 1.6, "cubic_forces_at_classical_thermal_displacements_percent_of_harmonic": 16, "four_phonon_percent_of_heat_carrying_phonons_scattering": 5, "tunnelling_percent_of_conductivity": 5}, "ground_state": {"method": "r²SCAN", "program": "dft", "energy_above_hull_meV_per_atom": 0, "magnetic_order": "none"}, "notes_on_the_results": {"notes": ["The conductivity would be 5% higher without four-phonon scattering, and unchanged in the relaxation-time approximation.", "Our own correction for the longest sound waves, which phono3py's mesh samples poorly, gives 16% of the conductivity.", "Tunnelling isn't calculated again for the mean values without four-phonon scattering, with one isotope of each element and in grains, but is held at 0.43 W/(m K).", "By the fitted force constants, the lowest optical mode at Γ is 122 cm⁻¹, with 72% of its kinetic energy on Cu and 20% on S (12% on S1); and the lowest mode of the waves that double the cell, at L, is 78 cm⁻¹, moving the atoms mostly across the wavevector, with 38% of its kinetic energy on S (28% on S2 and 10% on S1), 38% on Cu and 23% on Al (23% on Al2).", "A separate calculation of its harmonic spectrum, by frozen waves, found no imaginary mode at its own wavevectors."]}, "run_times": {"this_property": ["Drawing of randomly displaced supercells: 1 s on 4 vCPUs (Intel Xeon).", "r²SCAN single point, 60 runs: from 8 s (42 atoms, 9 k-points) to 30 s (70 atoms, 2×2×2 k-mesh) on 16 vCPUs (AMD EPYC), summing to 14 min.", "r²SCAN DFPT permittivity and Born charges with their ground state (14 atoms, 4×4×4 k-mesh, further k-points of its own for the field's response): 16 s on 16 vCPUs (AMD EPYC).", "phono3py and FourPhonon, phonon Boltzmann transport with three-phonon scattering and randomly sampled four-phonon processes, after a fit of force constants to given forces (14 atoms, 729 three-phonon q-points): 83 s on 16 vCPUs (Intel Xeon).", "Together these used 4.2 vCPU-hours."]}}